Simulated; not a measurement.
{"formula": "Cs6OCl4", "space_group": "R-3c", "property": "band gap under pressure", "method": {"name": "r²SCAN+rVV10, from cells of slightly less and more volume with the shape and atoms relaxed, at 0 K", "program": "dft", "known_error": "In our tests of r²SCAN on nine mostly stiff crystals without moments, the gap's dE/d ln V was on average 1.0 eV from the measured one and its dE/dP 7 meV per GPa, though a soft crystal's error per GPa can be many times that."}, "notes": ["The remaining notes are on the crystal's structure and ground state.", "The gap in r²SCAN+rVV10 is typically 20 to 30% too narrow, by our tests."], "structure": {"cell": {"a": 13.091, "c": 16.623}, "sites": [["Cs", "36f", 0.0334, 0.1907, 0.4008], ["O", "6b", 0, 0, 0], ["Cl", "6a", 0, 0, 0.25], ["Cl", "18e", 0.3834, 0, 0.25]], "relaxed_in": "r²SCAN+rVV10", "starting_structure": "a measured one from the Crystallography Open Database"}, "values": {"gap_slope_with_pressure_meV_per_GPa": 152, "gap_slope_with_log_volume_eV": -2.37, "least_direct_gap_slope_with_log_volume_eV": -2.37, "hydrostatic_bulk_modulus_GPa": 15.6}, "ground_state": {"method": "r²SCAN+rVV10", "program": "dft", "energy_above_hull_meV_per_atom": 7, "band_gap_eV": 2.49, "magnetic_order": "none"}, "notes_on_the_results": {"notes": ["With 2% less and more volume (steps of 0.02 in ln V), and the shape and atoms relaxed, the pressure changes by +0.33 and −0.29 GPa, which is a bulk modulus of 15.6 GPa. Each 1% of volume changes a by 0.37% and c by 0.26%.", "The r²SCAN+rVV10 gap changes by +49 meV when squeezed and by −46 meV when stretched, so dE/d ln V is −2.37 eV and dE/dP is 152.0 meV per GPa.", "The gap stays direct, so the least direct gap has nearly the same slope."]}, "run_times": {"this_property": ["r²SCAN+rVV10 relaxation in a fixed cell, 5 runs (22 atoms, 54 k-points): from 12 s (1 step) to 29 s (3 steps) on 16 vCPUs (AMD EPYC), summing to 92 s.", "r²SCAN+rVV10 single point with band energies, 3 runs (22 atoms, 3×3×3 k-mesh): from 12 s (bands at 8 k-points) to 19 s (bands at 22 k-points) on 16 vCPUs (AMD EPYC), summing to 45 s.", "Together these used 37 vCPU-minutes."]}}